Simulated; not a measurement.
{"formula": "La2Pd4Al5", "space_group": "Fmmm", "property": "Bader charges", "method": {"name": "r²SCAN, with Bader's analysis of the density", "program": "our DFT code", "known_error": "In our tests on over 100 crystals, our DFT code's and VASP's mean charges of an element differed by 0.01 e in the median, and by about 0.3 e at most, in perchlorates, where our DFT code's match a calculation with all the electrons."}, "notes": ["Sites are numbered by element in the order of the structure's list, and are given only where an element's atoms differ by 0.05 e or more.", "A Bader charge is not an oxidation state: in a salt it's usually smaller, and in an alloy it also counts how the atoms share the space.", "Our own script averages the atoms' charges, and gives any maximum of the density on a bond between two like atoms of a non-metal or metalloid to those atoms.", "Electrons between the atoms, as in an electride, count as an atom's unless the density has a maximum there."], "values": {"mean_charges_e": {"La": 1.52, "Pd": -2.08, "Al": 1.05}, "charges_of_unlike_sites_e": {"Al1": 0.91, "Al2": 0.77, "Al3": 1.41}, "mean_basin_volumes_Å3": {"La": 22.3, "Pd": 27.1, "Al": 12.2}}, "structure": {"cell": {"a": 5.526, "b": 9.638, "c": 16.089}, "sites": [["La", "8i", 0, 0, 0.3691], ["Pd", "16m", 0, 0.1588, 0.1311], ["Al", "4a", 0, 0, 0], ["Al", "8e", 0.25, 0.25, 0], ["Al", "8f", 0.25, 0.25, 0.25]], "relaxed_in": "r²SCAN", "starting_structure": "a calculated one from the Alexandria database"}, "ground_state": {"method": "r²SCAN", "program": "our DFT code", "energy_above_hull_meV_per_atom": 32, "magnetic_order": "none"}, "run_times": {"this_property": ["Our DFT code, r²SCAN single point with Bader charges (11 atoms, 486 k-points): 8 s on 16 vCPUs (AMD EPYC)."]}}